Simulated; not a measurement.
{"property": "migration barrier of a dopant or an impurity", "host": "HfO2", "host_structure": "monoclinic", "guest": "Zr", "defect": "interstitial Zr", "charge": 4, "unpaired_electrons": 0, "choice_of_charge": "A rough first look in r²SCAN tried the charges +4, +3 and +2. This one was taken as the lowest of those over part of the gap. It needn't be the stable one at a given Fermi level.", "definition": "The highest point of the lowest path that was found on which the guest can travel without end in at least one direction, counted from the defect's lowest form (a form is a relaxed local minimum), at a fixed charge and spin. As for diffusion in equilibrium, the path needn't pass through that form, though a guest that starts there has to get out of it first. The guest may take a host atom's site while that atom stays beside it (within 3.3 Å for the lowest form, unless the path has a lower one, and about 4.7 Å on the way, or 0.3 Å more in the larger cell). It leaves out the energy to form the defect, and any trapping at others.", "method": "Plane-wave PAW DFT in our DFT code, on the host's r²SCAN lattice, with the supercell fixed and all atoms free. Forms were relaxed from many starts and joined by climbing-image elastic bands, in r²SCAN at 420 eV, in 96 sites with one mean-value k-point. The search then went on from its low forms and hops in 240 sites with the Γ point. In all it took 228 relaxations and 169 bands in r²SCAN. r²SCAN's barrier is from single points on the deciding structures, at 520 eV with one mean-value k-point. HSE06's adds to each of those the change from r²SCAN to HSE06 in the 96-site cell, where both relaxed the forms and the bands. HSE06 had no search of its own. The barrier has no spin polarisation. Single points at 420 eV, with the searches' k-points, then tested the lowest form and the highest saddle against r²SCAN's triplet and, if that lay under 2.5 eV above, against a start with opposite spins. Warnings about magnetism can come from those. A charged cell has a uniform background, and no correction, which would nearly cancel in a barrier. There is no zero-point, thermal, spin–orbit or added dispersion term.", "known_errors": "Against measured barriers of interstitials, r²SCAN missed 13 in covalent semiconductors, mostly silicon, by 0.11 eV on average (at worst 0.75 too low); 5 of H, Li and He in TiO₂, SnO₂ and In₂O₃ by 0.42 eV on average (at worst 1.15 too low); and 10 loosely measured ones, most in nitrides, by 0.43 eV on average (at worst 1.15 too low). HSE06 did about as well. None was of a halogen or in HfO₂, ZrO₂ or Al₂O₃, and a measured barrier can include trapping or be along a harder direction. The search can miss a lower form or path. A second one, with other random starts and twice the effort, moved 3 of 97 barriers by over 0.1 eV. VASP, on the same structures, came within 0.02 eV of 18 r²SCAN barriers of closed-shell defects in hosts with a gap, on average, and 0.11 at worst.", "migration_barrier_eV": {"r2SCAN": 2.37, "HSE06": 2.29}, "r2SCAN_barrier_is_for_travel": "along [1 0 0]", "directions": {"about": "These are r²SCAN's as relaxed, and those by extent count from form A. Directions and planes are in the conventional cell, and stand for their equivalents, which together may span more dimensions than one path does. All but the lowest had a lighter search, and so are upper bounds.", "r2SCAN_barriers_by_extent_of_travel_eV": {"along [1 0 0]": 2.38, "within the (0 1 0) plane": 2.5, "in all three dimensions": 2.52}, "if_it_never_rests_on_a_host_site": {"r2SCAN_barrier_eV": 2.46, "from_a_form_whose_r2SCAN_energy_is_eV": 0.07, "which_is": "Zr between the sites. Nearest to the guest are 5 O at 1.98 to 2.15 Å and 1 O at 2.35 Å."}}, "path": {"about": "Structures and energies here are r²SCAN's as relaxed, before the final single points, and energies count from form A. A letter stands for all of a form's copies by symmetry, and a hop may be taken either way. Up to five of the lowest forms are listed, with those on the path. Other atoms than those named may lie well off their sites.", "forms": {"A": {"r2SCAN_energy_eV": 0.0, "is": "Zr on a site of Hf, with a displaced Hf atom 3.0 Å from it. Nearest to the guest are 7 O at 1.96 to 2.44 Å."}, "B": {"r2SCAN_energy_eV": 0.0, "is": "Zr on a site of Hf, with a displaced Hf atom 3.0 Å from it. Nearest to the guest are 7 O at 2.00 to 2.31 Å."}, "C": {"r2SCAN_energy_eV": 0.01, "is": "Zr on a site of Hf, with a displaced Hf atom 3.2 Å from it. Nearest to the guest are 7 O at 1.99 to 2.47 Å."}, "D": {"r2SCAN_energy_eV": 0.03, "is": "Zr 0.4 Å from a site of Hf, with a displaced Hf atom 3.0 Å from it. Nearest to the guest are 7 O at 2.02 to 2.26 Å."}, "E": {"r2SCAN_energy_eV": 0.04, "is": "Zr 0.5 Å from a site of Hf, with a displaced Hf atom 2.7 Å from it. Nearest to the guest are 3 O at 1.97 to 2.01 Å and 4 O at 2.29 to 2.37 Å."}, "F": {"r2SCAN_energy_eV": 0.07, "is": "Zr between the sites. Nearest to the guest are 5 O at 1.98 to 2.15 Å and 1 O at 2.35 Å."}, "G": {"r2SCAN_energy_eV": 1.73, "is": "Zr between the sites, with a displaced Hf atom 3.1 Å from it. Nearest to the guest are 5 O at 1.94 to 2.16 Å."}, "H": {"r2SCAN_energy_eV": 1.78, "is": "Zr 0.3 Å from a site of Hf, with a displaced Hf atom 3.0 Å from it. Nearest to the guest are 6 O at 1.99 to 2.30 Å."}, "I": {"r2SCAN_energy_eV": 1.81, "is": "Zr between the sites. Nearest to the guest are 6 O at 1.95 to 2.23 Å."}}, "hops": [{"hop": 1, "between": ["C", "H"], "largest_moves": "Hf by 1.9 Å", "r2SCAN_energies_along_it_eV": [0.01, 0.44, 1.44, 2.25, 1.96, 1.78]}, {"hop": 2, "between": ["E", "H"], "largest_moves": "Hf by 1.5 Å and Hf by 1.2 Å", "r2SCAN_energies_along_it_eV": [0.04, 0.36, 1.28, 1.96, 2.34, 2.02, 1.78]}, {"hop": 3, "between": ["I", "E"], "largest_moves": "Zr by 1.9 Å", "r2SCAN_energies_along_it_eV": [1.81, 2.26, 1.44, 0.37, 0.04]}, {"hop": 4, "between": ["F", "I"], "largest_moves": "Hf by 1.5 Å and Zr by 1.2 Å", "r2SCAN_energies_along_it_eV": [0.07, 0.37, 1.26, 1.99, 2.38, 2.06, 1.81], "is_the_highest": true}, {"hop": 5, "between": ["F", "F"], "largest_moves": "Zr by 1.4 Å", "r2SCAN_energies_along_it_eV": [0.07, 0.38, 0.64, 0.51, 0.2, 0.07]}, {"hop": 6, "between": ["F", "G"], "largest_moves": "Hf by 1.9 Å and Zr by 0.7 Å", "r2SCAN_energies_along_it_eV": [0.07, 0.28, 0.9, 1.74, 2.26, 1.9, 1.73]}, {"hop": 7, "between": ["C", "G"], "largest_moves": "Zr by 1.5 Å and Hf by 1.1 Å", "r2SCAN_energies_along_it_eV": [0.01, 0.3, 1.08, 1.75, 2.15, 1.87, 1.73]}], "a_sequence_of_hops_that_repeats": [1, 2, 3, 4, 5, 6, 7], "at_the_highest_saddle": "Nearest to the guest are 7 O at 1.98 to 2.44 Å.", "r2SCAN_top_of_the_lowest_path_found_that_passes_through_A_as_relaxed_eV": 2.5}, "r2SCAN_as_relaxed_by_sites_in_the_supercell_eV": {"96": 2.47, "240": 2.38, "96, for the larger cell's form and saddle": 2.47}, "structures": {"about": "The cells are the host's r²SCAN ones. The atoms are those within 4.5 Å of the guest, in Å from it, as r²SCAN relaxed them. The saddle needn't lie beside the lowest form.", "space_group": "P2_1/c (14)", "conventional_cell_ang": [[5.114, 0.0, 0.0], [0.0, 5.182, 0.0], [-0.871, 0.0, 5.223]], "supercell_ang": [[-3.373, 10.363, -10.446], [3.373, 10.363, 10.446], [14.471, 0.0, 5.223]], "lowest_form": ["Zr 0.00 0.00 0.00", "O 1.23 1.35 -0.71", "O -1.55 0.94 1.01", "O 0.83 0.48 1.89", "O -1.10 0.79 -1.63", "O -0.41 -1.88 -1.03", "O 1.85 -1.31 0.28", "O -1.00 -1.73 1.41", "Hf 0.65 -2.79 0.80", "Hf -2.22 2.43 -0.42", "Hf 0.48 1.99 -2.63", "Hf -0.39 1.98 2.66", "Hf 2.58 -0.55 2.22", "Hf -2.68 -0.61 2.25", "O -3.32 -1.27 0.34", "Hf -1.81 -0.57 -3.11", "Hf -2.29 -2.81 -0.41", "O 1.63 0.45 -3.30", "O 1.29 -2.19 2.75", "O -1.03 3.43 1.22", "O -0.61 3.49 -1.40", "O 3.58 0.92 1.00", "Hf 2.97 2.42 -0.42", "O 2.25 -2.15 -2.30", "O -3.90 1.29 -0.69", "Hf 0.49 -3.23 -2.62", "O 1.33 -3.92 -0.68", "O -1.96 0.82 3.63", "O -2.83 -2.14 -2.29", "O -0.19 -1.73 -3.91", "O 1.77 3.91 0.29", "Hf 3.27 -2.80 -0.57", "O -0.68 0.95 -4.24", "O 4.00 0.85 -1.61", "O 1.33 3.04 2.92", "O 2.21 3.04 -2.33"], "highest_saddle": ["Zr 0.00 0.00 0.00", "O 1.39 -1.13 -0.84", "O -0.47 1.28 -1.43", "O 1.51 1.37 0.33", "O -1.15 1.16 1.27", "O -1.52 -1.33 0.85", "O -0.86 -1.44 -1.65", "O 0.74 -1.58 1.70", "Hf -0.01 -2.81 -0.08", "Hf -0.08 2.92 -0.03", "Hf 0.50 -0.35 -2.87", "Hf -0.44 -0.30 2.90", "Hf -3.08 -0.17 0.24", "Hf 3.08 0.09 -0.52", "O 2.18 0.76 -2.35", "O 1.22 0.86 2.99", "O -3.02 0.76 -2.12", "O -3.48 1.74 0.33", "O 3.55 -1.35 0.94", "O 0.74 3.41 1.81", "Hf 2.44 2.29 2.18", "O 1.70 -3.63 0.30", "Hf -1.91 2.18 -2.99", "O -0.28 1.15 -4.06", "O 1.65 -1.82 -3.46", "Hf -2.72 2.38 2.23", "O -1.21 3.74 -1.64", "O 3.97 1.18 1.14", "O -1.63 3.86 0.98", "O -3.99 -1.31 -0.99", "O -1.12 -3.99 1.19", "O -1.57 1.23 3.86", "Hf 2.45 -2.87 2.16", "O -0.73 -4.04 -1.47", "O -2.03 -1.47 3.58", "O 1.17 4.20 -0.78"]}, "warnings_in_any_run_including_those_set_aside": {"cutoff_below_recommended": "The cutoff of 420 eV is below the recommended 500 eV.", "changed_orbitals": "An atom's p, d or f electrons moved to other orbitals or atoms between two SCF runs.", "changed_spin": "The magnetic moment of an atom or the cell changed by 0.2 Bohr magnetons between two SCF runs.", "neb_end_point": "The first end point is at least 1.960 eV higher than another geometry on the same side of the energy maximum, so the barrier from this end point is underestimated.", "lost_moment": "An atom or the cell lost its initial magnetic moment."}, "run_times": ["a first look at one charge, with several r²SCAN relaxations side by side, in our DFT code (97 atoms): 679 s on 16 vCPUs (AMD EPYC).", "a stretch of the search, which is many r²SCAN relaxations and elastic bands, in our DFT code, 6 runs (97 to 241 atoms): 4,978 to 6,620 s each on 16 vCPUs (AMD EPYC).", "r²SCAN single point, in our DFT code, 2 runs (97 atoms): 29 to 50 s each on 16 vCPUs (AMD EPYC).", "r²SCAN single point, at the higher cutoff and on the finer mesh, in our DFT code, 9 runs (241 atoms): 119 to 164 s each on 16 vCPUs (AMD EPYC).", "relaxations in r²SCAN and then in HSE06, in our DFT code, 3 runs (97 atoms): 137 to 156 s each on 16 vCPUs (AMD EPYC).", "elastic bands in r²SCAN and then in HSE06, with their ends' relaxations, in our DFT code, 6 runs (97 atoms): 561 to 1,004 s each on 16 vCPUs (AMD EPYC).", "HSE06 single point, in our DFT code (97 atoms): 116 s on 16 vCPUs (AMD EPYC).", "r²SCAN single points that test a closed shell against spin-polarised states, in our DFT code, 3 runs (97 to 241 atoms): 86 to 362 s each on 16 vCPUs (AMD EPYC)."]}